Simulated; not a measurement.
{"formula": "Ni3V2O8", "space_group": "Cmce", "property": "vacancy", "of": {"defect": "Ni vacancy", "site": ["Ni", "4a", 0, 0, 0], "charge": 0}, "method": {"name": "r²SCAN+U (U = 2.4 eV on Ni and 1 eV on V) supercell, relaxed in a fixed cell", "program": "dft", "known_error": ""}, "notes": ["It is in a ferrimagnetic supercell of 78 atoms that repeats every 10.1 Å.", "With a U, the energy of elemental Ni has a shift that is fitted to measured formation enthalpies.", "In the compound the chemical potential of Ni is at most its element's, and wherever it is lower, the vacancy costs less by as much.", "Only the neutral defect was calculated, though in a crystal with a gap a charged one may cost less.", "An element's sites are numbered in the order in which the structure lists them.", "The remaining notes are on the crystal's structure and ground state.", "In our tests on oxides of divalent Mn or Ni, the gap in r²SCAN with a U was mostly too narrow, by up to 1.8 eV.", "r²SCAN+U can choose the wrong magnetic order, or give one to a crystal that really has none."], "caution": "The crystal's structure or ground state is in some doubt; see the notes after the results.", "values": {"formation_energy_with_its_atom_put_in_its_element_eV": 5.01, "element_as": "Ni's fitted energy", "change_of_net_moment_muB": -4.0}, "structure": {"cell": {"a": 5.92, "b": 11.402, "c": 8.238}, "sites": [["Ni", "4a", 0, 0, 0], ["Ni", "8e", 0.25, 0.1304, 0.25], ["V", "8f", 0, 0.124, 0.6188], ["O", "8f", 0, -0.0004, 0.2459], ["O", "8f", 0, 0.2489, 0.2298], ["O", "16g", 0.2338, 0.1187, 0.4992]], "relaxed_in": "r²SCAN+U (U = 2.4 eV on Ni and 1 eV on V)", "starting_structure": "a measured one from the Crystallography Open Database"}, "ground_state": {"method": "r²SCAN+U", "program": "dft", "energy_above_hull_meV_per_atom": 0, "magnetic_order": "ferrimagnetic", "kind_of_order_is_decided_in_this_method": false}, "notes_on_the_results": {"notes": ["Of the sites that DFT relaxed, the cheapest is Ni1.", "Relaxing moves the nearest atoms: 6 O by 0.13 Å outwards on average.", "The crystal's gap in r²SCAN+U is 2.83 eV, and the vacancy leaves 1.0 empty states in it, about 0.3 eV above the valence band, and 1.0 empty states in it, about 2.5 eV above the valence band, and 1.0 holes in the valence band or near it. Further empty levels lie down to about 0.2 eV under the conduction band.", "If Ni's charge in the crystal is +2, as was assumed, its vacancy leaves two holes. A U can hold them on single atoms, so relaxations were started with them on chosen atoms, and with none chosen. In the lowest, they go partly to 1 Ni at 5.1 Å from the empty site. The moment within that atom's sphere is 1.2 μB, against 1.7 in the crystal. Of the three starts, one ended in that state. The start on 2 Ni at 2.9 Å ended with them partly on 2 Ni at 2.9 Å, 0.03 eV higher. The start on 1 Ni at 2.9 Å and 1 Ni at 4.9 Å ended with them partly on 1 Ni at 4.9 Å, at about the same energy. No start put a lone hole on a single anion. Other placements may be lower.", "A learned potential (PET-OMat) gave DFT its first guesses. It also pushed the atoms around this vacancy to look for other minima, and the lowest that it reached in that way led DFT to a higher form. Two further starting structures for DFT, on one of the sites, had a new bond between two of the vacancy's anions. Those gave no clearly lower form. Also relaxed: Ni2, 0.13 eV higher (its largest move is O's 0.17 Å); another Ni2, 0.26 eV higher (its largest move is O's 0.18 Å); Ni1 from a pushed guess, 0.61 eV higher (its largest move is O's 0.63 Å and its shortest new contact is O–O at 1.45 Å).", "The remaining notes are on the crystal's structure and ground state.", "The magnetic order is undecided, since the lowest states are too close to rank with confidence.", "The gap depends on the order: in r²SCAN+U and on the same k-points, another state, with opposed spins and no net moment, has a gap that is 0.07 eV wider."]}, "run_times": {"this_property": ["The learned potential PET-OMat, relaxations of a supercell with a vacancy (77 atoms, 3 defect positions): 3.9 min on 16 vCPUs (AMD EPYC).", "r²SCAN+U relaxation in a fixed cell, 12 runs (77 atoms, 8 k-points, spin-polarised): from 76 s (7 steps) to 5.8 min (21 steps) on 16 vCPUs (AMD EPYC), summing to 34 min.", "r²SCAN+U single point (26 atoms, 24 k-points, spin-polarised): 23 s on 4 vCPUs (AMD EPYC).", "r²SCAN+U single point (26 atoms, 72 k-points, spin-polarised): 37 s on 16 vCPUs (AMD EPYC).", "r²SCAN+U relaxation in a fixed cell, 7 runs (8 k-points, spin-polarised): from 47 s (78 atoms, 5 steps) to 4.0 min (77 atoms, 15 steps) on 16 vCPUs (AMD EPYC), summing to 17 min.", "r²SCAN+U single point, 2 runs (77 atoms, 24 k-points, spin-polarised): 55 s to 2.4 min each on 16 vCPUs (AMD EPYC).", "Together these used 16 vCPU-hours.", "Its runs, timed or not, include those on the perfect crystal, but not any shared ones behind its element's energy."]}}